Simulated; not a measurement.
{"formula": "NaDyS2", "space_group": "R-3m", "property": "Seebeck coefficient against doping and temperature", "of": {"carriers": "electrons"}, "method": {"name": "Boltzmann equation at a constant relaxation time, on HSE06's bands without spin–orbit coupling, as our own script fitted them to its levels and r²SCAN's", "program": "Our DFT code and BoltzTraP2 26.3.1", "known_error": "In our only tests with gaps over 1 eV in r²SCAN, on three oxides and TiCoSb, whose gaps reach 2.2 eV, it fell short of all 14 measured coefficients, typically by a third. Those tests were with spin–orbit coupling."}, "notes": ["BoltzTraP2 interpolated the bands from 322 k-points that symmetry leaves distinct, and misses further points near the edges by about 2 meV.", "Each mass is that of one parabolic band with as many electrons and the same conductivity or Seebeck coefficient.", "The values without an axis are for grains of all orientations side by side.", "While one sign of carrier conducts, the coefficient depends on how the relaxation time changes with energy, and not on its length. The second set of values has scattering in proportion to the density of states, which in doped crystals missed measurements by more, nearly always falling short, and sometimes had the wrong sign.", "The highest power factor is sought among the dopings of 10¹⁷ to 10²¹ per cm³ that give the coefficient the carriers' own sign, and leave the Fermi level within 0.5 eV of the gap.", "Doping only moves the Fermi level in the static crystal's bands, which is crude at 10²¹ per cm³. Phonon drag and polarons are left out, and whether the crystal can be so doped or so heated isn't calculated.", "The remaining notes are on the crystal's structure and ground state.", "Dy is calculated as trivalent, with its 4f electrons held in the core, so their moment and levels are left out. Its PAW file is pslibrary's, regenerated with an added f projector that was set by agreement with VASP.", "The gap in r²SCAN is usually too narrow, but the 4f levels that are left out, above all Pr's and Tb's, can really lie inside a wide gap, and make the real one narrower still."], "caution": "Some of these results are doubtful; see the notes after them.", "values": {"net_doping_per_cm3": [1e+18, 1e+19, 1e+20, 1e+21], "seebeck_coefficient_microvolt_per_K": {"300 K": [-528, -331, -150, -41], "600 K": [-619, -422, -230, -80], "900 K": [-674, -476, -281, -114]}, "seebeck_coefficient_with_scattering_by_density_of_states_microvolt_per_K": {"300 K": [-477, -282, -112, -21], "600 K": [-568, -371, -183, -45], "900 K": [-620, -422, -229, -69]}, "seebeck_coefficient_by_axis_microvolt_per_K": {"a": {"300 K": [-529, -332, -151, -42], "600 K": [-621, -423, -232, -83], "900 K": [-677, -480, -285, -120]}, "c": {"300 K": [-526, -329, -148, -36], "600 K": [-614, -416, -224, -69], "900 K": [-663, -465, -269, -95]}}, "conductivity_over_relaxation_time_1e18_per_ohm_m_s": {"300 K": [0.054, 0.54, 5.3, 48], "600 K": [0.052, 0.52, 5.2, 47], "900 K": [0.05, 0.5, 5.0, 46]}, "conductivity_over_relaxation_time_by_axis_1e18_per_ohm_m_s": {"a": {"300 K": [0.061, 0.61, 6.0, 55], "600 K": [0.059, 0.59, 5.8, 55], "900 K": [0.057, 0.57, 5.7, 54]}, "c": {"300 K": [0.042, 0.42, 4.0, 33], "600 K": [0.039, 0.39, 3.8, 32], "900 K": [0.036, 0.36, 3.5, 30]}}, "fermi_level_above_the_conduction_band_bottom_eV": {"300 K": [-0.09, -0.03, 0.05, 0.26], "600 K": [-0.24, -0.12, 0.01, 0.25], "900 K": [-0.42, -0.23, -0.04, 0.23]}, "conductivity_mass_in_electron_masses": {"300 K": [0.52, 0.52, 0.53, 0.59], "600 K": [0.54, 0.54, 0.55, 0.6], "900 K": [0.56, 0.56, 0.57, 0.61]}, "seebeck_mass_in_electron_masses": {"300 K": [1.3, 1.3, 1.3, 1.4], "600 K": [1.3, 1.3, 1.3, 1.4], "900 K": [1.3, 1.4, 1.4, 1.4]}, "highest_power_factor_over_relaxation_time_1e10_W_per_m_K2_s": {"300 K": 12, "600 K": 33, "900 K": 61}, "doping_at_that_power_factor_per_cm3": {"300 K": 1e+20, "600 K": 4e+20, "900 K": 7e+20}, "seebeck_coefficient_at_that_power_factor_microvolt_per_K": {"300 K": -130, "600 K": -134, "900 K": -133}, "gap_of_these_bands_eV": 3.2}, "structure": {"cell": {"a": 3.969, "c": 19.847}, "sites": [["Na", "3a", 0, 0, 0], ["Dy", "3b", 0, 0, 0.5], ["S", "6c", 0, 0, 0.2427]], "relaxed_in": "r²SCAN", "starting_structure": "a calculated one from the Materials Project"}, "ground_state": {"method": "r²SCAN", "program": "our DFT code", "energy_above_hull_meV_per_atom": 0, "magnetic_order_without_4f_moments": "none"}, "notes_on_the_results": {"notes": ["The bands are r²SCAN's, corrected by a fit to HSE06's own levels at 58 k-points. Near the edges the fit misses a point that is left out of it by about 1 meV, on average.", "The bands have a gap of 3.20 eV, against a gap of 2.66 eV in r²SCAN. The 4f electrons of Dy are held in the core. That leaves out their moments, which would scatter the carriers, and their levels, which may lie in the gap and trap them.", "Within 0.3 eV of their bottom, the conduction bands have minima at the zone-boundary point k = (0, 0.5, 1) (3 valleys). Here k is in the reciprocal axes of the conventional cell. Valleys with a barrier of under 15 meV between them count as one.", "These bands leave out spin–orbit coupling, which our DFT code can't give with the PAW files that we made to hold 4f in the core. It would change the coefficient wherever it splits or moves a band's edge. In VASP's r²SCAN, the bands have a gap of 2.62 eV with it, and a gap of 2.68 eV without.", "The remaining notes are on the crystal's structure and ground state.", "Learned potentials relaxed some other structures of this formula and put them higher, and DFT didn't calculate them, so one may still be lower."]}, "run_times": {"this_property": ["Our DFT code, r²SCAN single point with band energies, 6 runs (4 atoms, 108 k-points): from 7 s (bands at 58 k-points) to 11 s (bands at 175 k-points) on 4 vCPUs, summing to 49 s.", "Gaussian-process model of a hybrid's correction to the bands, 3 runs: 1 to 2 s each on 4 vCPUs (Intel Xeon), summing to 5 s.", "Our DFT code, HSE06 single point with band energies, 2 runs (4 atoms, 64 k-points, light settings): 65 s (bands at 20 k-points) and 80 s (bands at 28 k-points) on 16 vCPUs (AMD EPYC).", "BoltzTraP2, band interpolation and Boltzmann transport (4 atoms, 4 bands, 322 irreducible k-points): 19 s on 4 vCPUs (Intel Xeon).", "BoltzTraP2, band interpolation and search for valleys (4 atoms, 4 bands, 322 irreducible k-points): 18 s on 4 vCPUs (Intel Xeon).", "Together these used 45 vCPU-minutes."]}}